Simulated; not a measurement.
{"formula": "Cs4CaMn3Cl12", "space_group": "Im-3m", "property": "magnetic ordering temperature, exchange couplings and magnons", "method": {"name": "r²SCAN+U+rVV10 (U = 1.7 eV on Mn) fit to collinear orders' energies, with a classical Monte Carlo", "program": "The DFT code and UppASD 6.0.2", "known_error": "On oxides and fluorides with a U it was mostly too low, and came within a quarter of the measured ordering temperature for 7 of 9 in our first test but only 1 of 11 in a second, where it gave 0.1 to 2 times the measured one, and it was far too high for a ferromagnetic iodide."}, "notes": ["The couplings are from the energies of collinear orders, with the relaxed crystal held. 9 runs were made, in cells of up to 40 atoms. The k-meshes have 16 to 27 points.", "The magnons are from linear spin-wave theory without anisotropy.", "The Curie–Weiss temperature is much rougher than an ordering temperature, and can have the wrong sign where couplings compete.", "A coupling's neighbours are the number of such pairs that an atom of its first site has, on average.", "With the same couplings, quantum spins S would have mean-field and Curie–Weiss temperatures (S + 1)/S times as large as these classical ones.", "With a U the couplings and magnons may still be too strong. Classical spins order too low, which can hide that in the temperature.", "The remaining notes are on the crystal's structure and ground state.", "In our tests on five chlorides and bromides, the gap in r²SCAN with a U was up to 1.5 eV too narrow.", "r²SCAN+U+rVV10 can choose the wrong magnetic order, or give one to a crystal that really has none."], "values": {"neel_temperature_K": 52, "mean_field_temperature_K": 84, "curie_weiss_temperature_K": -92, "model_keeps_the_order": true, "magnon_bandwidth_meV": 8.7, "fastest_magnon_speed_km_per_s": 3.9, "mean_spins_with_what_they_induce_μB": {"Mn": 5.0}, "chief_couplings": [{"pair": "Mn–Mn", "distance_Å": 5.16, "neighbours": 4, "spins": "opposed", "J_meV": -5.68}, {"pair": "Mn–Mn", "distance_Å": 7.29, "neighbours": 8, "spins": "parallel", "J_meV": -0.13}, {"pair": "Mn–Mn", "distance_Å": 8.93, "neighbours": 8, "spins": "opposed", "J_meV": -0.01}]}, "structure": {"cell": {"a": 10.316}, "sites": [["Cs", "8c", 0.25, 0.25, 0.25], ["Ca", "2a", 0, 0, 0], ["Mn", "6b", 0, 0.5, 0.5], ["Cl", "12d", 0.25, 0, 0.5], ["Cl", "12e", 0.2589, 0, 0]], "relaxed_in": "r²SCAN+U+rVV10 (U = 1.7 eV on Mn)", "starting_structure": "a calculated one from the Alexandria database"}, "ground_state": {"method": "r²SCAN+U+rVV10", "program": "dft", "energy_above_hull_meV_per_atom": 4, "magnetic_order": "antiferromagnetic"}, "notes_on_the_results": {"notes": ["They are fitted to E = −Σ J e·e over pairs of unit vectors, so a positive J favours parallel spins. There are 3 couplings, out to 8.9 Å, which take in those of longer bonds. The fit misses the energies by 0.01 meV per spin, where those energies span 23 meV per spin.", "All of one atom's couplings add up to: Mn +21.7 meV. In such a sum each counts as positive where it favours this order. In the model, parallel spins lie 23 meV per spin above this order, with the structure held.", "In the model this order is stable against every small turn, so no spiral, canting or other order lies lower."]}, "run_times": {"this_property": ["r²SCAN+U+rVV10 single point, 7 runs (40 atoms, spin-polarised): from 14 s (16 k-points) to 80 s (3×3×3 k-mesh) on 16 vCPUs (Intel Xeon), summing to 3.5 min.", "r²SCAN+U+rVV10 single point, 2 runs (20 atoms, 3×3×3 k-mesh, spin-polarised): 25 to 35 s each on 4 vCPUs (Intel Xeon).", "UppASD, classical Heisenberg Monte Carlo temperature scan with the model's ground state and spin waves (6 spins and 60 couplings per cell, supercells of some thousands of spins): 17 s on 16 vCPUs (AMD EPYC).", "Together these used 65 vCPU-minutes."]}}